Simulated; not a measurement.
{"material": "amorphous C₇₂Si₂₈ at 2.176 g/cm³", "family": "covalent amorphous films", "design": {"base": "C", "second": "Si", "second_percent": 28, "third": null, "third_percent": 0, "fourth": null, "fourth_percent": 0, "packing": 77}, "nominal_atomic_percent": {"C": 72.0, "Si": 28.0}, "method": "One cell of this glass, which learned potentials quenched from the melt and DFT then relaxed. One cell's values scatter about the glass's. Springs hindered gas molecules from forming while it was hot, and where there is Si they also hinder any O from bonding to C or H. The density is an input. So fast a quench leaves far more dangling bonds than a real film has, and the composition may really crystallise or unmix. VASP then calculated the cells in r²SCAN+rVV10 at one k-point, without spin. A cell counts as relaxed if no force is over 0.15 eV/Å. A learned potential proposes how the ions follow a strain or a field, and directions in which it slides are pinned. That can leave one cell's modulus a fifth too high. The moduli are Voigt's averages, an upper bound. Neighbours are counted within 0.4 Å of the sum of their covalent radii but not across four-membered rings, and their means are over the atoms other than hydrogen. The mean bond length averages each kind of bond's median, and leaves out bonds to hydrogen. The formation energy is from the elements' crystals and molecules, whose runs had their own cutoff and k-meshes, with no correction. The electrons' responses are plain r²SCAN's. The spectrum is of independent electrons on a finer mesh, with the empty bands raised by HSE06's shift. The index is at 633 nm, from ε∞ in a finite field, with that spectrum's dispersion. A defect's absorption can pull a cell's index below √ε∞.", "check_against_measurements": {"summary": "Against measurements on deposited films, at their measured densities, this method's mean error, and its root-mean-square error in a change, were: Young's modulus 15% high and 31% (9 cases, and 4 with no value); index 31% high and 76% (10 cases, and 7 with no value); dielectric constant κ 4% low and 23% (13 cases, and 1 with no value). Over amorphous materials of all sorts, they were 1% high and 2% for 50 bond lengths, and 1% high and 13% for 53 coordination numbers. The index did no better than predicting no change. No formation energy or thermal conductivity was compared.", "properties": {"Young's modulus": {"bar": "missed, with an error in a change of 31%, against a bar of 22% and 143% for predicting no change", "least_change_taken_as_resolved": "37%"}, "dielectric constant κ": {"bar": "missed, with an error in a change of 23%, against a bar of 15% and 40% for predicting no change", "least_change_taken_as_resolved": "27%"}, "mean bond length": {"bar": "missed, with an error in a change of 2.7% among films, against a bar of 2% and 22% for predicting no change", "least_change_taken_as_resolved": "4%"}, "mean coordination number": {"bar": "missed, with an error in a change of 13% (15% among films), against a bar of 10% and 69% for predicting no change", "least_change_taken_as_resolved": "17%"}}, "failed": {"refractive index": "an error in a change of 76%, against a bar of 3.5% and 18% for predicting no change"}}, "atoms_in_the_cell": {"C": 72, "Si": 28}, "density_g_per_cm3": 2.176, "youngs_modulus_gpa": 165.399, "mean_coordination": 3.3, "mean_bond_length_angstrom": 1.732, "formation_energy_ev_per_atom": 0.582, "pressure_gpa": -2.718, "bulk_modulus_gpa": 110.146, "shear_modulus_gpa": 66.174, "hse06_gap_between_levels_at_gamma_ev": 0.338, "failures": ["It gave no response to a field. Its gap in r²SCAN is under 0.25 eV, which is too narrow for a finite field."], "structure_from_the_learned_potential": {"cubic_cell_side_angstrom": 10.801, "positions_angstrom": {"C": [[3.529, 8.621, 4.702], [0.72, 2.052, 6.141], [10.391, 9.515, 0.369], [9.708, 1.591, 3.515], [8.861, 1.368, 0.734], [4.615, 9.099, 0.622], [1.405, 5.737, 10.645], [5.986, 3.31, 6.672], [2.638, 3.767, 3.322], [9.776, 7.088, 1.064], [8.084, 9.645, 2.366], [4.078, 0.37, 2.784], [6.255, 8.73, 3.977], [6.783, 8.236, 9.233], [7.28, 0.793, 6.564], [9.402, 8.178, 6.513], [6.526, 6.339, 5.29], [5.933, 7.596, 4.754], [6.072, 7.328, 10.095], [7.89, 6.164, 6.076], [8.87, 7.217, 5.569], [3.952, 2.979, 9.837], [10.26, 0.428, 3.058], [1.035, 3.649, 3.293], [3.263, 7.684, 1.828], [4.919, 2.687, 8.845], [3.912, 3.7, 6.646], [0.517, 9.552, 7.179], [1.474, 3.036, 7.016], [10.57, 2.483, 8.749], [5.314, 10.363, 0.651], [5.18, 4.24, 6.028], [2.584, 3.837, 6.407], [10.688, 8.722, 6.249], [1.983, 6.83, 10.108], [1.901, 9.133, 8.958], [4.393, 3.186, 0.335], [5.135, 7.804, 0.336], [9.059, 9.728, 8.309], [9.418, 7.29, 4.304], [5.842, 3.143, 0.554], [4.45, 7.455, 4.913], [8.349, 1.583, 6.798], [7.555, 7.767, 8.113], [3.397, 8.987, 1.374], [7.437, 4.108, 8.582], [7.485, 6.433, 7.632], [6.395, 10.481, 10.593], [6.45, 5.973, 9.899], [5.416, 5.471, 5.42], [1.044, 3.066, 8.375], [1.924, 9.43, 7.543], [4.704, 5.601, 1.44], [1.44, 6.437, 4.362], [6.139, 0.256, 6.352], [8.154, 10.277, 9.163], [10.113, 8.287, 0.68], [7.109, 5.5, 8.671], [8.655, 8.557, 7.633], [1.888, 4.458, 0.435], [8.627, 4.705, 5.833], [9.833, 4.134, 0.615], [10.413, 10.339, 8.092], [4.176, 6.118, 5.113], [2.123, 7.941, 9.545], [5.002, 10.512, 5.924], [4.852, 2.93, 7.516], [5.082, 0.509, 1.699], [4.366, 6.911, 1.213], [7.333, 9.128, 3.2], [9.722, 4.412, 5.059], [6.979, 9.588, 9.62]], "Si": [[0.092, 5.272, 3.824], [2.523, 10.523, 1.949], [7.681, 0.922, 10.199], [5.935, 2.103, 2.14], [8.331, 4.477, 1.748], [9.233, 6.371, 2.713], [7.806, 3.375, 6.925], [6.609, 2.814, 9.624], [2.162, 3.165, 9.852], [10.128, 1.341, 7.373], [1.539, 1.261, 0.276], [4.762, 9.914, 4.109], [2.666, 5.083, 4.885], [0.63, 3.506, 1.465], [0.967, 10.313, 3.666], [10.394, 5.734, 0.016], [2.538, 7.622, 3.499], [10.006, 2.474, 10.528], [8.301, 2.237, 2.379], [10.636, 2.8, 4.612], [0.312, 8.028, 4.607], [0.604, 10.285, 9.788], [6.253, 4.957, 0.664], [3.727, 2.109, 3.748], [9.407, 10.575, 1.543], [3.412, 4.283, 1.569], [2.087, 0.923, 5.244], [3.198, 9.851, 6.22]]}}, "structure_relaxed_by_dft": {"cubic_cell_side_angstrom": 10.801, "positions_angstrom": {"C": [[3.525, 8.624, 4.696], [0.724, 2.046, 6.165], [10.336, 9.544, 0.35], [9.696, 1.582, 3.517], [8.82, 1.412, 0.722], [4.621, 9.062, 0.634], [1.491, 5.795, 0.025], [5.964, 3.256, 6.589], [2.641, 3.763, 3.335], [9.734, 7.138, 1.124], [8.022, 9.678, 2.331], [4.052, 0.372, 2.776], [6.232, 8.755, 3.978], [6.775, 8.227, 9.232], [7.287, 0.804, 6.56], [9.394, 8.197, 6.523], [6.519, 6.347, 5.272], [5.926, 7.587, 4.727], [6.094, 7.307, 10.085], [7.884, 6.183, 6.061], [8.866, 7.243, 5.571], [3.975, 2.963, 9.783], [10.233, 0.41, 3.055], [1.022, 3.654, 3.34], [3.304, 7.609, 1.825], [4.935, 2.652, 8.794], [3.897, 3.684, 6.617], [0.495, 9.576, 7.2], [1.462, 3.063, 7.037], [10.554, 2.54, 8.772], [5.298, 10.342, 0.651], [5.167, 4.205, 5.969], [2.563, 3.866, 6.409], [10.693, 8.734, 6.273], [2.065, 6.853, 10.173], [1.855, 9.093, 8.962], [4.437, 3.184, 0.28], [5.163, 7.775, 0.343], [9.036, 9.757, 8.304], [9.415, 7.342, 4.306], [5.899, 3.116, 0.494], [4.45, 7.447, 4.879], [8.395, 1.597, 6.746], [7.543, 7.769, 8.102], [3.403, 8.932, 1.391], [7.487, 4.094, 8.53], [7.473, 6.441, 7.607], [6.378, 10.47, 10.572], [6.459, 5.945, 9.866], [5.408, 5.458, 5.397], [1.031, 3.142, 8.381], [1.914, 9.437, 7.574], [4.742, 5.548, 1.429], [1.424, 6.462, 4.351], [6.15, 0.256, 6.389], [8.121, 10.301, 9.156], [10.093, 8.329, 0.733], [7.127, 5.476, 8.632], [8.636, 8.579, 7.625], [1.936, 4.423, 0.431], [8.584, 4.729, 5.813], [9.875, 4.144, 0.686], [10.392, 10.35, 8.108], [4.16, 6.11, 5.104], [2.244, 7.964, 9.619], [4.994, 10.525, 5.939], [4.836, 2.887, 7.446], [5.061, 0.498, 1.672], [4.407, 6.865, 1.205], [7.282, 9.162, 3.183], [9.707, 4.426, 5.083], [6.958, 9.591, 9.612]], "Si": [[0.088, 5.278, 3.834], [2.507, 10.468, 1.951], [7.644, 0.938, 10.194], [5.922, 2.107, 2.1], [8.322, 4.494, 1.783], [9.224, 6.382, 2.75], [7.794, 3.354, 6.849], [6.624, 2.813, 9.542], [2.184, 3.163, 9.834], [10.115, 1.362, 7.397], [1.492, 1.271, 0.262], [4.733, 9.943, 4.113], [2.651, 5.059, 4.886], [0.679, 3.471, 1.505], [0.941, 10.276, 3.677], [10.514, 5.778, 0.214], [2.63, 7.548, 3.495], [9.968, 2.539, 10.52], [8.276, 2.238, 2.389], [10.606, 2.773, 4.655], [0.344, 8.054, 4.637], [0.578, 10.261, 9.789], [6.292, 4.93, 0.627], [3.659, 2.073, 3.713], [9.35, 10.609, 1.516], [3.453, 4.233, 1.569], [2.088, 0.904, 5.257], [3.238, 9.8, 6.243]]}}, "run_times": ["melt and quenches on learned NEPs in LAMMPS, and an anneal on PET-MAD-S 1.6, 6 runs (100 atoms): 2,600 to 5,351 s each on 4 vCPUs (AMD EPYC, Intel Xeon).", "r²SCAN+rVV10 relaxation in VASP, 4 runs (100 atoms): 391 to 720 s each on 16 vCPUs (AMD EPYC, Intel Xeon).", "r²SCAN response to a field in VASP (100 atoms): 3,438 s on 16 vCPUs (AMD EPYC).", "r²SCAN+rVV10 force constants in VASP (100 atoms): 704 s on 16 vCPUs (AMD EPYC).", "r²SCAN+rVV10 elastic constants in VASP, 4 runs (100 atoms): 487 to 1,328 s each on 16 vCPUs (AMD EPYC, Intel Xeon).", "HSE06 levels in VASP, 3 runs (100 atoms): 69 to 112 s each on 16 vCPUs (AMD EPYC, Intel Xeon).", "r²SCAN optical spectrum in VASP, 3 runs (100 atoms): 405 to 793 s each on 16 vCPUs (AMD EPYC).", "r²SCAN response to a field in VASP, with no result, 2 runs: 49 to 3,114 s each on 16 vCPUs (Intel Xeon)."]}